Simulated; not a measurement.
{"formula": "LaAgZn2Al", "space_group": "Imm2", "property": "optical response and colour of a metal", "method": {"name": "r²SCAN", "program": "dft", "known_error": "In our tests on 21 metals, its reflectance near 633 nm missed the measured one by 4 percentage points in the median, but by 19 to 28 in copper, TiN and AuAl₂, and in an earlier test by 38 in VN."}, "notes": ["The spectrum is that of independent particles, without local fields or spin–orbit coupling. The free electrons' damping isn't calculated, but taken as 0.1 eV. The transitions between bands are smeared by 0.1 eV, and their lifetimes, which would smooth peaks and dips, are left out.", "A reflectance is a flat surface's at normal incidence, and the colour is that of its mirror reflection in daylight. They and ε are means over polarisations. The film is free-standing and has that mean ε, and the sunlight is AM1.5G. The sphere is far smaller than the wavelength, and a value for a range is a mean over photon energy.", "r²SCAN puts the filled d bands of Ag too high, so any transitions from them begin too low, in a true metal by some tenths of an eV. r²SCAN misplaces the f levels of La, so the transitions from or to them are unreliable.", "The lowest plasmon is taken as the first energy at which ε₁ rises through zero with an ε₂ under 2, or under 5 if that zero is sharp. The strongest peak of energy loss can lie far higher. Over 8 eV ε₁ often grazes zero, so the plasmon can be many eV wide, and another zero could have counted. Its energy hasn't been tested against measurement."], "structure": {"cell": {"a": 4.481, "b": 4.478, "c": 10.228}, "sites": [["La", "2a", 0, 0, 0], ["Ag", "2b", 0, 0.5, 0.2471], ["Zn", "2a", 0, 0, 0.3784], ["Zn", "2b", 0, 0.5, 0.7504], ["Al", "2a", 0, 0, 0.6209]], "relaxed_in": "r²SCAN", "starting_structure": "a calculated one from the Alexandria database"}, "values": {"unscreened_plasma_energy_of_free_electrons_eV": 5.0, "least_unscreened_plasma_energy_over_polarisations_eV": 4.77, "polarisation_of_plasmon_and_onset": "along c", "lowest_plasmon_eV": 11.98, "interband_onset_eV": null, "reflectance_percent": {"450 nm": 51, "550 nm": 57, "633 nm": 58, "650 nm": 59}, "permittivity_at_633_nm": {"ε1": -4.6, "ε2": 15}, "interband_ε2": {"0.5 eV": 70, "0.75 eV": 45, "1 eV": 36, "1.25 eV": 22, "1.5 eV": 20, "2 eV": 15, "3 eV": 7.2, "5 eV": 7.4}, "plasmonic_quality_−ε1/ε2_at_633_nm": 0.31, "colour_CIELAB": {"L*": 80, "a*": -2, "b*": 5, "C*": 6}, "sunlight_absorbed_by_an_opaque_piece_percent": 36, "daylight_through_a_10_nm_film_percent": 30, "width_of_hyperbolic_range_eV": 0.0, "absorption_of_a_small_sphere_in_water_um2_per_um3": {"400 to 700 nm": 25, "700 to 1350 nm": 5.2}, "mean_interband_ε2_from_800_to_2500_nm": 35}, "ground_state": {"method": "r²SCAN", "program": "dft", "energy_above_hull_meV_per_atom": 49, "magnetic_order": "none"}, "notes_on_the_results": {"notes": ["The free electrons' plasma energy is 5.00 eV (4.9 along a, 4.8 along b and 5.4 along c). The plasmon is given for light polarised along c, where the crystal conducts best. That polarisation's ε₁ first rises through zero at 5.02 eV, but with an ε₂ of 6.4 that is too damped to count as a plasmon. The lowest zero that is sharp, or has little loss, is the plasmon at 11.98 eV.", "Up to 8 eV, the mean ε₂ of the transitions between bands has a local peak of 11 at 4.0 eV. For light polarised along c, the ε₂ of the transitions between bands is already over 1 at 0.3 eV, the lowest energy that is looked at, so no onset is given. A clear window, in which it stays under 1 just above the plasmon, is looked for only where the plasmon lies under 5 eV.", "At 633 nm, by axis, ε is 0.11 + 17i along a, −7.0 + 20i along b and −6.8 + 7.8i along c. Depending on the polarisation, it reflects 51% along a, 61% along b and 62% along c, a contrast of 11 points.", "Between 0.5 and 5 eV, a small sphere of it in water absorbs with its most prominent peak at 3.01 eV, where its cross-section for each volume is 42 μm² per μm³ and ε is −1.8 + 6.2i for the polarisation that absorbs most. By 5 eV that cross-section has risen further, to 66. The sphere's plasmon needs ε₁ near −3.5 and a small ε₂.", "From 3.13 eV to 4.00 eV, ε₁ is negative for one polarisation and positive for another, and that is the widest of several such stretches. But to count as hyperbolic it has to be larger in size than ε₂ in both, and no such range is 0.05 eV wide. Within that stretch it comes nearest at 3.52 eV, where ε is 2.7 + 9.3i along a, 0.60 + 9.7i along b and −1.6 + 8.3i along c."]}, "run_times": {"this_property": ["r²SCAN single point with independent-particle optics (5 atoms, 600 k-points, 72 bands, k·p interpolation between the k-points): 73 s on 4 vCPUs (AMD EPYC)."]}}